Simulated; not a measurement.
{"series": "Core levels after adsorption of the compounds MF3 on amorphous Si₃N₄ with 4.3 NH₂ and 4.3 NH per nm²", "what_changes": "the central atom M", "about": "These values are gathered from the members' own records, and the series may have further members that aren't given here. A pair of members is compared in the methods that have both. The methods disagree on it if two put it in opposite orders, each by more than any stated margin, and it's otherwise too close to tell if one is within that margin. Signs are counted likewise. A percentage is null where the mean size is within the margin. Agreement between methods doesn't show that they're right.", "quantities": [{"quantity": "shift of the named atom's line from the free molecule's, in eV", "methods_and_checks": ["Plane-wave PAW DFT in VASP 6.6.1, as the difference of total energies with and without a core hole, corrected on a surface for the hole's periodic images. Each functional takes the same structure, which r²SCAN+rVV10 in our DFT code relaxed, mostly from a learned potential's proposal. Each element's binding energies are tied to one measured line, so the functionals' agreement on their size shows little, and it's their changes between members that test them. The runs have a frozen core, and on our test molecules r²SCAN's 2p shifts of Al, Si, P and S were on average 6 to 7% larger than all-electron PySCF's, by up to 0.6 eV, and some metals' were off by as large a share or more. A small shift whose initial- and final-state parts nearly cancel can be off by a larger one. A member with unlike atoms of an element gives the sort that its note names. Unless the quantity names an element, that atom can be of another element from one member to the next, as the one that binds comes first. Outside metals each face has its own zero, its vacuum level, so a change of binding energy between faces includes that of their potentials, and spectra wouldn't show it as it stands. Members can differ in their site and coverage, and their own records have the known errors."], "members": [{"member": "BF3", "note": "1s of B in BF3, bonded to 3 F, and to N of the surface; counted from free BF3's B bonded to 3 F; its sort is unchecked against measurements", "r²SCAN": -4.95, "HSE06": -5.03, "PBEsol": -4.9}, {"member": "ClF3", "note": "2p3/2 of Cl in ClF3, bonded to 3 F, and to N of the surface; counted from free ClF3's Cl bonded to 3 F; its own record has a doubt; its sort is unchecked against measurements. Its energy was slow to settle, probably as electrons drifted into a level that the hole pulls down, so every functional's value may include some or all of that transfer. Its values, but for PBEsol's, are from a second start, which stops sooner, with less transfer of electrons, and where a transfer is real the first may be the better.", "r²SCAN": -5.64, "HSE06": -5.43, "PBEsol": -5.69}], "agreement": {"margin": 0.1, "all methods": {"on_each_member's_sign": {"agree": 2, "disagree": 0}, "on_each_pair's_order": {"agree": 1, "disagree": 0}}, "HSE06 against r²SCAN": {"on_each_member's_sign": {"agree": 2, "disagree": 0}, "on_each_pair's_order": {"agree": 1, "disagree": 0}, "mean_difference": 0.065, "mean_absolute_difference_as_percent_of_the_mean_size": 2.7, "mean_absolute_difference_in_changes_between_members_as_percent_of_their_mean_size": 42.0}, "PBEsol against r²SCAN": {"on_each_member's_sign": {"agree": 2, "disagree": 0}, "on_each_pair's_order": {"agree": 1, "disagree": 0}, "mean_difference": 0.0, "mean_absolute_difference_as_percent_of_the_mean_size": 0.9, "mean_absolute_difference_in_changes_between_members_as_percent_of_their_mean_size": 14.5}}}, {"quantity": "F 1s binding energy from the clean face's vacuum level, in eV", "methods_and_checks": ["Plane-wave PAW DFT in VASP 6.6.1, as the difference of total energies with and without a core hole, corrected on a surface for the hole's periodic images. Each functional takes the same structure, which r²SCAN+rVV10 in our DFT code relaxed, mostly from a learned potential's proposal. Each element's binding energies are tied to one measured line, so the functionals' agreement on their size shows little, and it's their changes between members that test them. The runs have a frozen core, and on our test molecules r²SCAN's 2p shifts of Al, Si, P and S were on average 6 to 7% larger than all-electron PySCF's, by up to 0.6 eV, and some metals' were off by as large a share or more. A small shift whose initial- and final-state parts nearly cancel can be off by a larger one. A member with unlike atoms of an element gives the sort that its note names. Unless the quantity names an element, that atom can be of another element from one member to the next, as the one that binds comes first. Outside metals each face has its own zero, its vacuum level, so a change of binding energy between faces includes that of their potentials, and spectra wouldn't show it as it stands. Members can differ in their site and coverage, and their own records have the known errors."], "members": [{"member": "BF3", "note": "1s of F in BF3, bonded to B; its sort is unchecked against measurements", "r²SCAN": 690.1, "HSE06": 690.04, "PBEsol": 690.08}, {"member": "ClF3", "note": "1s of F in ClF3, bonded to Cl; its own record has a doubt; its sort is unchecked against measurements. Its energy was slow to settle, probably as electrons drifted into a level that the hole pulls down, so every functional's value may include some or all of that transfer.", "r²SCAN": 688.22, "HSE06": 688.24, "PBEsol": 688.33}], "agreement": {"margin": 0.1, "all methods": {"on_each_member's_sign": {"agree": 2, "disagree": 0}, "on_each_pair's_order": {"agree": 1, "disagree": 0}}, "HSE06 against r²SCAN": {"on_each_member's_sign": {"agree": 2, "disagree": 0}, "on_each_pair's_order": {"agree": 1, "disagree": 0}, "mean_difference": -0.02, "mean_absolute_difference_as_percent_of_the_mean_size": 0.0, "mean_absolute_difference_in_changes_between_members_as_percent_of_their_mean_size": 4.3}, "PBEsol against r²SCAN": {"on_each_member's_sign": {"agree": 2, "disagree": 0}, "on_each_pair's_order": {"agree": 1, "disagree": 0}, "mean_difference": 0.045, "mean_absolute_difference_as_percent_of_the_mean_size": 0.0, "mean_absolute_difference_in_changes_between_members_as_percent_of_their_mean_size": 6.9}}}, {"quantity": "shift from the substrate's own line, of a surface atom that the species has changed, in eV", "methods_and_checks": ["Plane-wave PAW DFT in VASP 6.6.1, as the difference of total energies with and without a core hole, corrected on a surface for the hole's periodic images. Each functional takes the same structure, which r²SCAN+rVV10 in our DFT code relaxed, mostly from a learned potential's proposal. Each element's binding energies are tied to one measured line, so the functionals' agreement on their size shows little, and it's their changes between members that test them. The runs have a frozen core, and on our test molecules r²SCAN's 2p shifts of Al, Si, P and S were on average 6 to 7% larger than all-electron PySCF's, by up to 0.6 eV, and some metals' were off by as large a share or more. A small shift whose initial- and final-state parts nearly cancel can be off by a larger one. A member with unlike atoms of an element gives the sort that its note names. Unless the quantity names an element, that atom can be of another element from one member to the next, as the one that binds comes first. Outside metals each face has its own zero, its vacuum level, so a change of binding energy between faces includes that of their potentials, and spectra wouldn't show it as it stands. Members can differ in their site and coverage, and their own records have the known errors."], "members": [{"member": "BF3", "note": "1s of surface N bonded to 2 H and Si, and to B of the species; its sort is unchecked against measurements", "r²SCAN": 3.08, "HSE06": 3.09, "PBEsol": 2.85}, {"member": "ClF3", "note": "1s of surface N bonded to 2 H and Si, and to Cl of the species; its sort is unchecked against measurements", "r²SCAN": 2.54, "HSE06": 2.5, "PBEsol": 2.36}], "agreement": {"margin": 0.1, "all methods": {"on_each_member's_sign": {"agree": 2, "disagree": 0}, "on_each_pair's_order": {"agree": 1, "disagree": 0}}, "HSE06 against r²SCAN": {"on_each_member's_sign": {"agree": 2, "disagree": 0}, "on_each_pair's_order": {"agree": 1, "disagree": 0}, "mean_difference": -0.015, "mean_absolute_difference_as_percent_of_the_mean_size": 0.9, "mean_absolute_difference_in_changes_between_members_as_percent_of_their_mean_size": 9.3}, "PBEsol against r²SCAN": {"on_each_member's_sign": {"agree": 2, "disagree": 0}, "on_each_pair's_order": {"agree": 1, "disagree": 0}, "mean_difference": -0.205, "mean_absolute_difference_as_percent_of_the_mean_size": 7.3, "mean_absolute_difference_in_changes_between_members_as_percent_of_their_mean_size": 9.3}}}]}